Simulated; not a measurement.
{"formula": "Pd(IO3)2", "space_group": "Pbca", "property": "point defect", "of": {"defect": "S on O's site", "site": ["O", "8c", 0.1178, 0.6764, 0.6054]}, "method": {"name": "r²SCAN+rVV10 supercell at one k-point, searched from several starting structures in PBEsol, corrected for its size, and set against HSE06's band edges", "program": "VASP 6.6.1, with our DFT code for the band edges and the permittivity, our DFT code for the search for higher spins, and pydefect 0.10.1 for the correction"}, "notes": ["Charges from +2 to −2 were calculated, in a supercell of 144 atoms whose images lie 11.9 Å apart. There, at one mean-value k-point, away from Γ, VASP relaxed 18 defect structures with PBEsol, and then, with r²SCAN+rVV10, the best at each charge that the defect held. A relaxation stops, often at its first step in the second functional, once it is predicted to gain under 4 meV more in the first or 8 meV in the second, and that gain is counted. One that runs out of steps may have up to 50 meV left. The size correction (after Kumagai and Oba) uses a static permittivity of 8.5 to 9.7 by axis. Of three sites it is on the one that is lowest at a charge of 0, by 0.32 and 0.74 eV in PBEsol. Its other charges were started only there, and on another site its levels may differ.", "An electron that might trap itself beside it wasn't sought. Only the nearest neighbours are listed, so longer bonds may be left out. In such a compound of Pd, HSE06's gap may be too wide as well as too narrow, and the levels' depths err with it. The edges' error also passes into the formation energies of charged states, and of those with a shallow or localised carrier.", "The remaining notes are on the crystal's structure and ground state.", "In our tests on compounds of Rh, Ir, Pd, Pt or Au with oxygen or a halogen, the gap in r²SCAN+rVV10 was typically 30 to 50% narrower than HSE06's, which may itself be too wide."], "caution": "Some of these results are doubtful; see the notes after them.", "structure": {"cell": {"a": 5.858, "b": 5.947, "c": 14.876}, "sites": [["Pd", "4a", 0, 0, 0], ["I", "8c", 0.0355, 0.076, 0.3482], ["O", "8c", 0.1178, 0.6764, 0.6054], ["O", "8c", 0.1849, -0.0138, 0.4495], ["O", "8c", 0.2429, 0.7216, 0.2853]], "relaxed_in": "r²SCAN+rVV10", "starting_structure": "a measured one from the Crystallography Open Database"}, "values": {"host_band_gap_eV": 2.85, "stable_charges": null, "transition_levels": [{"charges": "+2/+1", "above_valence_band_eV": null, "below_conduction_band_eV": null}, {"charges": "+1/0", "above_valence_band_eV": null, "below_conduction_band_eV": null}], "formation_energy_with_fermi_level_at_valence_band_top_eV": {"+2": null, "+1": null, "0": 5.93}, "formation_energy_with_fermi_level_in_mid_gap_eV": 5.93, "growth_for_these_energies": {"chemical_potentials_from_elements_at_0_K_eV": {"S": -4.41, "O": -0.32}, "in_equilibrium_with": ["the phases into which the crystal would decompose, in its place", "solid I₂O₅ from the Materials Project", "solid PdO from the Materials Project", "solid Pd₂O₃ from OQMD", "solid PdSO₄ from OQMD"]}, "unpaired_electrons": {"+2": null, "+1": 1, "0": 0}}, "ground_state": {"method": "r²SCAN+rVV10", "program": "our DFT code", "energy_above_hull_meV_per_atom": 7, "magnetic_order": "none"}, "notes_on_the_results": {"notes": ["Aligned by the mean electrostatic potential, HSE06's valence-band top lies 0.93 eV below r²SCAN+rVV10's, and its conduction-band bottom 0.60 eV above r²SCAN+rVV10's, whose gap is 1.33 eV with the supercell's settings. These values leave out spin–orbit coupling, which narrows the ground state's gap by 0.04 eV. Unless it is said below, a deep level stays put while those edges move, so its depth changes by that edge's shift.", "At a charge of 0, it has 1 Pd at 2.17 Å and 1 I at 2.36 Å, where O had 1 I at 1.86 Å and 1 Pd at 2.01 Å, and lies 0.3 Å off the site. At a charge of +1, with one unpaired electron and 67% of the atoms' spin on one Pd and one S, it has 1 Pd at 2.17 Å and 1 I at 2.50 Å, where O had 1 I at 1.86 Å and 1 Pd at 2.01 Å, and lies 0.6 Å off the site. At a charge of +2, it has 2 Pd at 2.16 to 2.61 Å and 1 I at 2.52 Å, where O had 1 I at 1.86 Å and 1 Pd at 2.01 Å, and lies 0.6 Å off the site.", "By these energies the crystal can't form from I₂ and O₂ at 1000 K and 1 bar (−1.06 eV for I and −1.10 eV for O), so, of the growths that its competing phases allow, the one that needs the least of those gases is taken, whether or not it is the best. These energies put the crystal 7 meV per atom above its competing phases of other formulas, which is within the functional's error, so it is taken as level with them, which narrows the chemical potentials' range or fixes them.", "Where a closed shell's last filled and first empty orbitals lay close in energy and were at least partly localised, our DFT code relaxed it in r²SCAN+rVV10 both without spin and as a triplet. For the charge of +2, where they lay 0.02 eV apart, the triplet puts a hole into the valence band, and so isn't counted as a state of the defect; its total energy is 0.16 eV lower than the closed shell's. With the true, wider gap the defect might hold such a triplet, so the spin at +2 is unsure in r²SCAN+rVV10. No state with opposed spins and no net moment was sought.", "The following capture's numbers are only for information, and aren't settled, since the energy of one of its two charges isn't. At a charge of +1 the defect can capture an electron from the conduction-band bottom, which frees 1.92 eV. The atoms then move, by 4.8 amu^½ Å in mass-weighted distance, and give 0.57 eV to phonons, so the emission peaks at 1.36 eV. Of that relaxation, 0.12 eV is the correction for the cell's size, mostly for the ions' polarisation beyond it. The motion and its forces are only those within the cell. By the forces that set off that motion, the phonons' mean energy is 39 meV. That makes the band 0.35 eV wide at half its height in the cold, and 0.44 eV at 300 K. The classical barrier to capture and the Huang–Rhys factor are too sensitive to the small forces that were left on the initial structure to be given. Any error in HSE06's gap passes into these energies. Stiff modes rule the phonons' mean energy, so a Huang–Rhys factor made from it would be a lower bound. The electron is taken from its band's edge, though by this method it first traps itself in this crystal, by perhaps 0.24 eV, which would lower the zero-phonon line by as much. In our tests in GaN, this method's emission peaks were 0.15 to 0.9 eV too low.", "This method gives each carrier all of its band edge's move from r²SCAN to HSE06, or none of it, though a carrier may really take a part. Carriers that several atoms near the defect share are given none, which may leave the calculated state too low at a charge of +2 and +1. So the energy at a charge of +2 or +1 turns on that, and isn't settled. That leaves the list of stable charges and the levels (+2/+1) and (+1/0) unsettled.", "These numbers aren't settled, and are only for information. The charges that came out stable are +2, +1 and 0. With the Fermi level at the valence-band top, the formation energy came out at 4.58 eV at a charge of +2 and 5.00 eV at +1. Counted from the valence-band top, the runs put the level (+2/+1) at 0.42 eV and the level (+1/0) at 0.93 eV.", "The supercell's shape and volume were held, and the strain around this S reaches its images, so the formation energies may be too high or too low."], "on_the_method": {"known_error": "This sort of defect wasn't checked systematically, but donors' levels deeper than 0.1 eV were 0.4 eV from measured ones on average, and anion vacancies' 0.6 eV; formation energies were 0.5 eV off for Schottky and Frenkel pairs, nearly all in halides, and a like calculation of neutral oxygen vacancies was 0.8 eV off."}}, "run_times": {"this_property": ["Our DFT code, r²SCAN single point (36 atoms, 18 k-points): 19 s on 4 vCPUs (AMD EPYC).", "Our DFT code, r²SCAN single point (36 atoms, 80 k-points): 33 s on 16 vCPUs (Intel Xeon).", "Our DFT code, r²SCAN single point with band energies, 3 runs (36 atoms, 18 k-points): from 10 s (bands at 10 k-points) to 27 s (bands at 50 k-points) on 16 vCPUs, summing to 51 s.", "Our DFT code, HSE06 single point with band energies (36 atoms, 36 k-points, bands at 4 k-points): 7.5 min on 32 vCPUs (Intel Xeon).", "Our DFT code, r²SCAN single point with band energies (36 atoms, 36 k-points, bands at 4 k-points): 29 s on 16 vCPUs (Intel Xeon).", "Our DFT code, r²SCAN DFPT Γ-point phonons, permittivity and Born charges with their ground state (36 atoms, 32 k-points, further k-points of its own for the field's response): 3.0 min on 16 vCPUs (AMD EPYC).", "pydefect, finite-size charge corrections, 21 runs: 2 to 5 s each on 4 vCPUs, summing to 56 s.", "Our DFT code, r²SCAN+rVV10 relaxation of a supercell's atoms, to compare its spins (144 atoms, 1 k-point, 3 steps): 10 min on 4 vCPUs (Intel Xeon).", "Our DFT code, r²SCAN+rVV10 relaxation of a supercell's atoms, to compare its spins (144 atoms, 1 k-point, spin-polarised, 4 steps): 7.2 min on 16 vCPUs (Intel Xeon).", "Its runs, timed or not, include those on the perfect crystal, and any on an element, but not those behind its hull of competing phases."]}}